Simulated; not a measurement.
{"material": "amorphous Ga₂O₃ on monolayer MoSe₂", "family": "amorphous insulators on monolayer channels", "design": {"channel": "MoSe2", "host": "Ga", "guest": null, "share": 0.3, "nitrogen": 0}, "what": "one periodic stack of amorphous Ga₂O₃ and monolayer MoSe₂, with two interfaces", "formula": "Ga58Mo12H8O91Se24", "method": "A stack is periodic, with one perfect trigonal prismatic sheet of 12 formula units between the two faces of a film of the insulator. The film was melted and quenched alone by the learned potential PET-MAD, with every mass set to 25 u, and four hydrogens on each face, which extra anions balance (two H₂O in an oxide). Restraints kept it within 21 Å, the anions apart, and each hydrogen on an anion near its face. That potential, with D3's dispersion, laid the sheet on the film and set the stack's height. Then r²SCAN+rVV10 relaxed its atoms for up to about eight steps at Γ, and r²SCAN at one other k-point lined up the sheet and the film's middle by the potentials at their atoms. The insulator's edges are medians over 6 cells of the glass alone, which PET-MAD quenched and r²SCAN relaxed. They are from PBE0 with 1/ε∞ of exact exchange, in one snapshot of PET-MAD's zero-point and 300 K vibrations. The sheet is cut from the 2H crystal, as r²SCAN+rVV10 relaxes that. Its edges are the free sheet's in HSE06, each moved as spin–orbit coupling moves r²SCAN's. The code is our DFT code, but for the crystal, the spin–orbit shifts and the glass's ε∞, which are VASP's.", "check_against_measurements": {"summary": "This method failed its check, against 20 barriers for holes by photoemission on MoS₂ and WS₂ of one or more layers. A change of insulator was 1.31 eV off (root mean square), where 0.5 was allowed and predicting no change gives 1.28. The values were 1.0 eV off, and the worst, one each of TiO₂ and ZnO, 2.5 eV. Three changes of channel on silica were 0.95 eV off, against 0.57. Six conduction edges by internal photoemission were from 0.4 eV too low to 1.4 eV too high. These figures are from before hydrogen was tethered to the anions in the melt. The channel's gap, which the barrier for electrons subtracts, is unchecked, as are the density, the permittivity and the bonds.", "properties": {}}, "caveats": ["The barriers rest on the dipoles of the film's faces, which the potential and the assumed amount of hydrogen set, and the standard errors leave that out. The potential feels no long-range field, and nothing keeps a film unpolarised. So a stack's barriers are for the film's middle, between faces whose own can differ by 2 eV. An insulator that is grown on a sheet may meet it quite differently, and its screening of the sheet's gap isn't included.", "A stack has a gap if r²SCAN gives it over 0.3 eV at its one k-point. The others are averaged in, and the mean is unsound if they are the majority.", "By our own rule, a cell is partly crystallised if its cations' strongest Bragg peak is over half a perfect crystal's. Glassy ones have 0.15 to 0.4 of it, and some lie between.", "The hybrid's gaps of these glasses can miss those of real films by about 2 eV either way. Silica's is 9.9 eV against a measured 8.9 (Afanas'ev and Stesmans, 2000).", "The quick quench leaves defects in some films, such as molecules of water, or silicon with under four anions."], "this_stack": {"electron_barrier_ev": -0.265, "hole_barrier_ev": 3.152, "r2scan_gap_at_one_k_point_ev": 1.452}, "mean_of_all_stacks": {"electron_barrier_ev": -0.38, "hole_barrier_ev": 3.267, "percent_with_a_gap": 100.0}, "partly_crystallised": false, "strongest_bragg_peak_of_the_cations": 0.187, "closest_pair_across_without_hydrogen": {"atoms": "Se–O", "angstrom": 2.98}, "hydrogens_on_no_anion": 0, "oxygens_with_two_or_more_hydrogens": 1, "quench_ps": 15.0, "structure_from_learned_potential": {"lattice_angstrom": [[11.46, 0.0, 0.0], [-5.73, 9.924, 0.0], [0.0, 0.0, 26.661]], "sites_fractional": [["Mo", 0.1598, 0.6543, 0.0564], ["Se", 0.8281, 0.3231, 0.996], ["Se", 0.8294, 0.322, 0.1203], ["Mo", 0.3284, 0.9895, 0.0564], ["Se", 0.9928, 0.655, 0.9951], ["Se", 0.9963, 0.6585, 0.1192], ["Mo", 0.1622, 0.1575, 0.0567], ["Se", 0.8268, 0.8217, 0.9955], ["Se", 0.8299, 0.8242, 0.12], ["Mo", 0.3285, 0.4895, 0.0575], ["Se", 0.9946, 0.1559, 0.995], ["Se", 0.9958, 0.1563, 0.1193], ["Mo", 0.4955, 0.8224, 0.0573], ["Se", 0.162, 0.488, 0.9949], ["Se", 0.1612, 0.4897, 0.119], ["Mo", 0.4957, 0.3226, 0.0586], ["Se", 0.1618, 0.9899, 0.9945], ["Se", 0.1627, 0.9915, 0.1178], ["Mo", 0.6623, 0.6558, 0.0586], ["Se", 0.3315, 0.3247, 0.9957], ["Se", 0.3273, 0.3227, 0.1198], ["Mo", 0.8285, 0.9898, 0.0575], ["Se", 0.4965, 0.6556, 0.9958], ["Se", 0.4946, 0.6565, 0.1199], ["Mo", 0.6624, 0.156, 0.058], ["Se", 0.3287, 0.822, 0.9946], ["Se", 0.3254, 0.8206, 0.1176], ["Mo", 0.8291, 0.4891, 0.0588], ["Se", 0.4969, 0.1578, 0.9955], ["Se", 0.4936, 0.1534, 0.1195], ["Mo", 0.9948, 0.8233, 0.057], ["Se", 0.6629, 0.4882, 0.9978], ["Se", 0.6623, 0.4895, 0.1212], ["Mo", 0.9953, 0.3223, 0.0574], ["Se", 0.6619, 0.9899, 0.9954], ["Se", 0.6613, 0.9887, 0.1197], ["O", 0.9435, 0.3816, 0.6766], ["O", 0.1937, 0.5737, 0.6178], ["Ga", 0.6254, 0.671, 0.6604], ["Ga", 0.2276, 0.9653, 0.3338], ["O", 0.8909, 0.554, 0.7524], ["O", 0.5648, 0.2113, 0.34], ["Ga", 0.2185, 0.7942, 0.237], ["Ga", 0.4927, 0.2652, 0.7472], ["Ga", 0.3347, 0.4414, 0.7613], ["Ga", 0.677, 0.7839, 0.5514], ["Ga", 0.1154, 0.6538, 0.5578], ["O", 0.0753, 0.7336, 0.3979], ["O", 0.6482, 0.1496, 0.4233], ["Ga", 0.1667, 0.6806, 0.3542], ["O", 0.4344, 0.4213, 0.406], ["O", 0.8629, 0.8925, 0.5293], ["O", 0.1666, 0.8813, 0.748], ["O", 0.0781, 0.5192, 0.3233], ["O", 0.4165, 0.3674, 0.7182], ["O", 0.9607, 0.0304, 0.6309], ["O", 0.6609, 0.932, 0.7936], ["Ga", 0.3725, 0.718, 0.6191], ["O", 0.2105, 0.154, 0.8899], ["Ga", 0.2438, 0.0862, 0.4462], ["O", 0.7287, 0.9718, 0.5975], ["O", 0.8555, 0.2804, 0.3541], ["O", 0.108, 0.6207, 0.219], ["Ga", 0.5396, 0.441, 0.549], ["Ga", 0.4859, 0.1079, 0.3966], ["Ga", 0.7628, 0.5614, 0.2871], ["O", 0.2314, 0.8136, 0.3061], ["O", 0.1566, 0.6202, 0.7252], ["Ga", 0.0929, 0.2033, 0.7276], ["O", 0.1333, 0.3969, 0.5059], ["O", 0.6399, 0.8649, 0.4864], ["O", 0.6195, 0.6506, 0.417], ["O", 0.8864, 0.2163, 0.5696], ["Ga", 0.1079, 0.1192, 0.3161], ["O", 0.379, 0.6155, 0.4765], ["O", 0.84, 0.5269, 0.6297], ["O", 0.9133, 0.0873, 0.7273], ["O", 0.4963, 0.7577, 0.5671], ["Ga", 0.049, 0.6996, 0.7289], ["O", 0.3202, 0.9608, 0.3898], ["O", 0.7023, 0.2719, 0.6126], ["O", 0.2153, 0.9996, 0.6248], ["O", 0.7005, 0.9619, 0.3972], ["Ga", 0.6914, 0.0452, 0.4642], ["O", 0.2131, 0.1224, 0.3774], ["O", 0.3846, 0.1299, 0.5468], ["Ga", 0.9108, 0.0571, 0.5655], ["Ga", 0.1514, 0.1237, 0.6169], ["O", 0.1257, 0.8909, 0.2251], ["Ga", 0.9697, 0.8671, 0.2628], ["Ga", 0.1297, 0.4892, 0.6768], ["O", 0.1467, 0.9182, 0.4751], ["O", 0.7021, 0.0805, 0.2897], ["Ga", 0.5163, 0.0048, 0.6816], ["O", 0.8827, 0.1435, 0.4717], ["Ga", 0.3392, 0.9824, 0.5835], ["O", 0.0381, 0.8932, 0.3311], ["O", 0.5772, 0.4438, 0.3078], ["O", 0.9063, 0.9031, 0.4243], ["O", 0.1578, 0.656, 0.4907], ["Ga", 0.5286, 0.1903, 0.5065], ["Ga", 0.2757, 0.234, 0.8312], ["O", 0.6959, 0.8209, 0.7006], ["O", 0.3561, 0.1538, 0.7959], ["O", 0.1749, 0.2752, 0.7874], ["O", 0.7449, 0.7266, 0.6077], ["Ga", 0.7913, 0.4991, 0.476], ["O", 0.4111, 0.8149, 0.6823], ["Ga", 0.2554, 0.3143, 0.3913], ["O", 0.0019, 0.0395, 0.2615], ["Ga", 0.4447, 0.7852, 0.5038], ["Ga", 0.057, 0.3496, 0.3409], ["Ga", 0.7181, 0.8275, 0.4288], ["O", 0.9833, 0.3164, 0.267], ["O", 0.4446, 0.5933, 0.6488], ["Ga", 0.1465, 0.9537, 0.689], ["Ga", 0.21, 0.2968, 0.5274], ["Ga", 0.984, 0.0968, 0.4305], ["O", 0.9702, 0.4764, 0.5548], ["O", 0.1472, 0.3975, 0.4045], ["O", 0.6281, 0.5658, 0.8987], ["O", 0.8409, 0.7007, 0.2446], ["O", 0.4315, 0.1796, 0.4479], ["Ga", 0.4815, 0.5388, 0.4643], ["Ga", 0.6644, 0.4036, 0.6473], ["O", 0.2484, 0.3086, 0.6063], ["O", 0.616, 0.4047, 0.7946], ["O", 0.6115, 0.6109, 0.5199], ["Ga", 0.621, 0.7731, 0.7657], ["Ga", 0.9996, 0.4879, 0.2601], ["O", 0.5697, 0.2281, 0.2426], ["O", 0.7926, 0.6428, 0.3507], ["Ga", 0.7678, 0.0873, 0.7593], ["O", 0.2709, 0.6857, 0.4051], ["O", 0.8803, 0.3977, 0.4633], ["Ga", 0.202, 0.5394, 0.4529], ["Ga", 0.2326, 0.8105, 0.4461], ["O", 0.1711, 0.124, 0.6927], ["O", 0.6955, 0.0643, 0.6929], ["Ga", 0.7253, 0.5501, 0.7523], ["Ga", 0.975, 0.8259, 0.5066], ["Ga", 0.4691, 0.2561, 0.2942], ["Ga", 0.8315, 0.3677, 0.7319], ["O", 0.6811, 0.6611, 0.7918], ["Ga", 0.804, 0.9897, 0.667], ["O", 0.6378, 0.1146, 0.5188], ["O", 0.811, 0.253, 0.7811], ["Ga", 0.7886, 0.0827, 0.346], ["O", 0.094, 0.1225, 0.5487], ["O", 0.5209, 0.4012, 0.6156], ["Ga", 0.5748, 0.5117, 0.8362], ["Ga", 0.6788, 0.1083, 0.5859], ["O", 0.3938, 0.9172, 0.2206], ["O", 0.4414, 0.0811, 0.7221], ["O", 0.0068, 0.7456, 0.5632], ["Ga", 0.9386, 0.769, 0.3892], ["O", 0.677, 0.5606, 0.6895], ["Ga", 0.7091, 0.2422, 0.2909], ["O", 0.163, 0.1962, 0.4558], ["Ga", 0.3756, 0.407, 0.6529], ["O", 0.4045, 0.9041, 0.4772], ["O", 0.5301, 0.0682, 0.8283], ["Ga", 0.8827, 0.3898, 0.6109], ["O", 0.202, 0.3915, 0.7038], ["O", 0.2801, 0.8005, 0.5801], ["O", 0.8745, 0.6789, 0.4644], ["O", 0.3503, 0.8353, 0.7951], ["O", 0.5025, 0.0188, 0.6144], ["O", 0.6469, 0.382, 0.5177], ["O", 0.9679, 0.1299, 0.3616], ["O", 0.1964, 0.3083, 0.3231], ["O", 0.2948, 0.1152, 0.2884], ["Ga", 0.3486, 0.9878, 0.7812], ["O", 0.9968, 0.7785, 0.6772], ["O", 0.7018, 0.4286, 0.413], ["O", 0.8168, 0.4314, 0.2746], ["O", 0.3936, 0.4252, 0.8273], ["O", 0.3887, 0.3829, 0.5095], ["O", 0.4285, 0.6362, 0.7593], ["Ga", 0.9501, 0.3266, 0.5116], ["O", 0.6598, 0.3286, 0.7095], ["Ga", 0.8953, 0.7048, 0.6184], ["Ga", 0.616, 0.5088, 0.3774], ["Ga", 0.3386, 0.7309, 0.7439], ["Ga", 0.7804, 0.3226, 0.4056], ["H", 0.4523, 0.9136, 0.2459], ["H", 0.1909, 0.9863, 0.229], ["H", 0.9984, 0.2614, 0.2434], ["H", 0.5145, 0.1353, 0.2309], ["H", 0.5564, 0.9995, 0.8232], ["H", 0.7227, 0.631, 0.8999], ["H", 0.611, 0.1548, 0.8232], ["H", 0.163, 0.192, 0.9069]]}, "structure_after_r2scan": {"lattice_angstrom": [[11.46, 0.0, 0.0], [-5.73, 9.924, 0.0], [0.0, 0.0, 26.661]], "sites_fractional": [["Mo", 0.0516, 0.6122, 0.0577], ["Se", 0.718, 0.2794, 0.9955], ["Se", 0.7197, 0.2792, 0.1201], ["Mo", 0.2187, 0.9472, 0.0575], ["Se", 0.8851, 0.6116, 0.9955], ["Se", 0.886, 0.6129, 0.1204], ["Mo", 0.0512, 0.1128, 0.0573], ["Se", 0.7178, 0.7777, 0.9953], ["Se", 0.7194, 0.7797, 0.12], ["Mo", 0.2188, 0.4469, 0.058], ["Se", 0.8855, 0.113, 0.9947], ["Se", 0.8853, 0.1126, 0.1199], ["Mo", 0.3869, 0.78, 0.0576], ["Se", 0.0525, 0.4463, 0.9953], ["Se", 0.0508, 0.4452, 0.12], ["Mo", 0.3851, 0.2785, 0.0587], ["Se", 0.0517, 0.9458, 0.995], ["Se", 0.0506, 0.9466, 0.1193], ["Mo", 0.5515, 0.612, 0.0582], ["Se", 0.2198, 0.2804, 0.9961], ["Se", 0.2171, 0.2789, 0.1204], ["Mo", 0.7196, 0.9462, 0.0571], ["Se", 0.386, 0.6126, 0.9955], ["Se", 0.3853, 0.6135, 0.1205], ["Mo", 0.5521, 0.1122, 0.0581], ["Se", 0.2191, 0.7799, 0.9954], ["Se", 0.219, 0.7803, 0.1187], ["Mo", 0.7187, 0.4461, 0.0581], ["Se", 0.3861, 0.1135, 0.9957], ["Se", 0.385, 0.1116, 0.1207], ["Mo", 0.8852, 0.7786, 0.0575], ["Se", 0.5501, 0.4439, 0.9966], ["Se", 0.5524, 0.446, 0.1209], ["Mo", 0.8855, 0.279, 0.0573], ["Se", 0.5525, 0.9466, 0.9951], ["Se", 0.5545, 0.9459, 0.1197], ["O", 0.9701, 0.3924, 0.6769], ["O", 0.2198, 0.5835, 0.6189], ["Ga", 0.6523, 0.6814, 0.6609], ["Ga", 0.2511, 0.9692, 0.3303], ["O", 0.9176, 0.5644, 0.7518], ["O", 0.5856, 0.2202, 0.3396], ["Ga", 0.2303, 0.7979, 0.2332], ["Ga", 0.52, 0.2753, 0.7466], ["Ga", 0.365, 0.4519, 0.7631], ["Ga", 0.7016, 0.7938, 0.5516], ["Ga", 0.1403, 0.6664, 0.5568], ["O", 0.0988, 0.7413, 0.3968], ["O", 0.6703, 0.1591, 0.4234], ["Ga", 0.1909, 0.6889, 0.3527], ["O", 0.4593, 0.4327, 0.4066], ["O", 0.8874, 0.9028, 0.5293], ["O", 0.1931, 0.8913, 0.7481], ["O", 0.1002, 0.5268, 0.3227], ["O", 0.4452, 0.3798, 0.7185], ["O", 0.9856, 0.0394, 0.6315], ["O", 0.6888, 0.9426, 0.7939], ["Ga", 0.3978, 0.7267, 0.6191], ["O", 0.2346, 0.1495, 0.888], ["Ga", 0.2674, 0.0979, 0.4456], ["O", 0.7544, 0.9826, 0.5978], ["O", 0.8826, 0.2903, 0.3562], ["O", 0.1138, 0.6244, 0.2185], ["Ga", 0.5626, 0.4493, 0.5493], ["Ga", 0.5079, 0.1162, 0.3962], ["Ga", 0.7848, 0.5709, 0.2875], ["O", 0.2516, 0.8183, 0.3032], ["O", 0.1837, 0.6308, 0.7258], ["Ga", 0.1215, 0.2158, 0.7289], ["O", 0.159, 0.4084, 0.506], ["O", 0.665, 0.8763, 0.4863], ["O", 0.6441, 0.6624, 0.4175], ["O", 0.9125, 0.227, 0.5696], ["Ga", 0.1388, 0.1342, 0.3157], ["O", 0.4045, 0.6277, 0.4762], ["O", 0.866, 0.5378, 0.6286], ["O", 0.9415, 0.1003, 0.7278], ["O", 0.5216, 0.7692, 0.5668], ["Ga", 0.0763, 0.7102, 0.7289], ["O", 0.341, 0.9714, 0.3882], ["O", 0.7301, 0.283, 0.6122], ["O", 0.2414, 0.0107, 0.625], ["O", 0.7294, 0.9749, 0.3973], ["Ga", 0.7182, 0.0573, 0.464], ["O", 0.2389, 0.1411, 0.3784], ["O", 0.4099, 0.1394, 0.5468], ["Ga", 0.9357, 0.0666, 0.566], ["Ga", 0.1773, 0.1352, 0.6178], ["O", 0.1428, 0.9006, 0.2252], ["Ga", 0.9907, 0.8802, 0.2636], ["Ga", 0.1563, 0.4989, 0.6779], ["O", 0.1697, 0.9283, 0.4736], ["O", 0.7253, 0.0915, 0.2907], ["Ga", 0.5423, 0.0141, 0.6815], ["O", 0.9084, 0.1547, 0.4719], ["Ga", 0.3647, 0.9928, 0.584], ["O", 0.0636, 0.9035, 0.3314], ["O", 0.599, 0.4548, 0.3086], ["O", 0.9321, 0.9134, 0.4243], ["O", 0.1817, 0.6668, 0.4898], ["Ga", 0.5529, 0.199, 0.5058], ["Ga", 0.3051, 0.244, 0.8327], ["O", 0.7235, 0.8308, 0.7015], ["O", 0.3832, 0.1647, 0.795], ["O", 0.2062, 0.2872, 0.7883], ["O", 0.771, 0.7377, 0.6079], ["Ga", 0.8145, 0.5086, 0.4764], ["O", 0.4377, 0.824, 0.682], ["Ga", 0.2811, 0.3278, 0.3907], ["O", 0.0237, 0.0524, 0.2636], ["Ga", 0.4704, 0.7977, 0.5034], ["Ga", 0.0805, 0.3589, 0.3411], ["Ga", 0.7438, 0.839, 0.4289], ["O", 0.0039, 0.3223, 0.2676], ["O", 0.472, 0.6046, 0.6485], ["Ga", 0.1729, 0.9644, 0.6893], ["Ga", 0.2331, 0.3052, 0.5267], ["Ga", 0.0096, 0.1077, 0.4306], ["O", 0.9981, 0.4879, 0.5549], ["O", 0.1733, 0.4092, 0.4047], ["O", 0.6808, 0.5637, 0.8987], ["O", 0.8606, 0.7137, 0.2468], ["O", 0.4548, 0.1882, 0.4477], ["Ga", 0.5063, 0.5498, 0.465], ["Ga", 0.691, 0.4136, 0.6468], ["O", 0.2734, 0.3199, 0.6073], ["O", 0.644, 0.4129, 0.7935], ["O", 0.6357, 0.6203, 0.5206], ["Ga", 0.6484, 0.7828, 0.7668], ["Ga", 0.0161, 0.4908, 0.2603], ["O", 0.5846, 0.2361, 0.2423], ["O", 0.8169, 0.6518, 0.3515], ["Ga", 0.7948, 0.0981, 0.7597], ["O", 0.2956, 0.6965, 0.4041], ["O", 0.9016, 0.4056, 0.4641], ["Ga", 0.228, 0.5512, 0.4525], ["Ga", 0.2555, 0.8202, 0.4447], ["O", 0.1967, 0.1343, 0.6933], ["O", 0.7214, 0.0734, 0.6932], ["Ga", 0.7521, 0.5611, 0.7525], ["Ga", 0.9993, 0.8367, 0.5059], ["Ga", 0.4897, 0.2678, 0.2948], ["Ga", 0.8571, 0.3785, 0.7319], ["O", 0.7066, 0.6695, 0.7928], ["Ga", 0.8306, 0.9999, 0.6679], ["O", 0.6625, 0.1238, 0.5189], ["O", 0.8362, 0.2634, 0.7809], ["Ga", 0.8167, 0.097, 0.3461], ["O", 0.1189, 0.1327, 0.55], ["O", 0.5464, 0.4114, 0.6161], ["Ga", 0.6082, 0.5187, 0.8382], ["Ga", 0.7049, 0.1193, 0.5858], ["O", 0.4026, 0.9235, 0.2157], ["O", 0.4672, 0.0906, 0.7213], ["O", 0.0325, 0.7576, 0.5627], ["Ga", 0.9641, 0.7798, 0.3888], ["O", 0.7062, 0.5724, 0.6893], ["Ga", 0.7235, 0.2476, 0.289], ["O", 0.1856, 0.2052, 0.4578], ["Ga", 0.4012, 0.4182, 0.6536], ["O", 0.4277, 0.9143, 0.476], ["O", 0.558, 0.0811, 0.8274], ["Ga", 0.9108, 0.4011, 0.611], ["O", 0.2302, 0.4028, 0.7049], ["O", 0.3054, 0.8104, 0.5798], ["O", 0.8986, 0.6882, 0.4648], ["O", 0.3801, 0.8481, 0.7943], ["O", 0.5285, 0.0298, 0.6143], ["O", 0.6699, 0.3905, 0.5179], ["O", 0.9951, 0.1418, 0.362], ["O", 0.2227, 0.323, 0.3225], ["O", 0.3152, 0.1267, 0.2896], ["Ga", 0.3757, 0.9995, 0.781], ["O", 0.0251, 0.7883, 0.6767], ["O", 0.7245, 0.4381, 0.4137], ["O", 0.8339, 0.4364, 0.2759], ["O", 0.4267, 0.4344, 0.8288], ["O", 0.4124, 0.3936, 0.51], ["O", 0.4559, 0.646, 0.76], ["Ga", 0.976, 0.3377, 0.5116], ["O", 0.686, 0.3372, 0.7085], ["Ga", 0.9214, 0.716, 0.6183], ["Ga", 0.6404, 0.5202, 0.3781], ["Ga", 0.3663, 0.7406, 0.7439], ["Ga", 0.8032, 0.3325, 0.4058], ["H", 0.4675, 0.9078, 0.2331], ["H", 0.2087, 0.9958, 0.2223], ["H", 0.0138, 0.2652, 0.2433], ["H", 0.5267, 0.1456, 0.2288], ["H", 0.5856, 0.0129, 0.8238], ["H", 0.7702, 0.641, 0.8976], ["H", 0.6392, 0.1687, 0.8246], ["H", 0.221, 0.1996, 0.9144]]}, "definitions": "The barrier for holes is the channel's valence edge less the insulator's, and that for electrons is the insulator's conduction edge less the channel's. By our own rule, the glass's valence edge passes over one filled level for every 20 anions, which in oxides usually puts it 0.2 to 0.7 eV under the highest, and with nitrogen can put it further. Its conduction edge passes over up to as many empty levels that are spread over fewer than ten atoms.", "run_times": ["r²SCAN and HSE06 on the channel in our DFT code, 2 runs (3 to 12 atoms): 10 to 58 s each on 16 vCPUs (AMD EPYC).", "melt, quench and vibrations of the glass with PET-MAD, 6 runs (125 atoms): 2,142 to 2,286 s each on 4 vCPUs (AMD EPYC).", "r²SCAN relaxation of the glass in our DFT code, 6 runs (125 atoms): 135 to 645 s each on 16 vCPUs (AMD EPYC, Intel Xeon).", "levels of the glass in our DFT code, once with HSE06 and twice with dielectric-dependent PBE0, 6 runs (125 atoms): 434 to 827 s each on 16 vCPUs (AMD EPYC).", "melt and quench of the film with PET-MAD, 16 runs (157 atoms): 2,646 to 3,785 s each on 4 vCPUs (AMD EPYC).", "relaxation of the sheet on the film with PET-MAD and D3, 16 runs (193 atoms): 427 to 853 s each on 4 vCPUs (AMD EPYC, Intel Xeon).", "r²SCAN+rVV10 relaxation of the stack in our DFT code, 15 runs (193 atoms): 81 to 171 s each on 16 vCPUs (AMD EPYC, Intel Xeon).", "r²SCAN+rVV10 relaxation of the stack in our DFT code, with no result as it stopped with an error, 2 runs: 254 to 719 s each on 16 vCPUs (AMD EPYC, Intel Xeon)."]}